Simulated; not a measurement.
{"material": "amorphous SiO₂/largely crystalline HfO₂ with an oxide layer of Al, at 10.9×10¹⁴ cations/cm²", "family": "thinner and thicker dipole layers between amorphous silica and largely crystalline hafnia", "design": {"dopant": "Al", "codopant": null, "share": 50, "cations": 12}, "added_cations_1e14_per_cm2": {"Al": 10.88}, "method": "Learned potentials made this structure. NEP89 quenched the two films, and PET-MAD relaxed them, and then, with every mass set to 25 u, melted the middle of the stack at 5000 K, held it at 3200 K for 4.5 ps, cooled it to 1400 K in 9 ps and then to 100 K, and relaxed it. r²SCAN at 500 eV (PAW, Γ point, dipole correction) then relaxed it for up to 12 steps, towards 0.12 eV/Å. Atoms tagged 0 stayed where the potentials put them, and those tagged 2 moved as one body. The undoped stacks' and crystalline oxides' values were calculated beforehand in the DFT code, with the same PAW files. A threshold shift is the vacuum step of a blank, which is the same stack with a layer of HfO₂, less this stack's. The blank's layer has as many cations as this one. What HSE06 adds to the blank is taken from a blank with eight. No cell was tested for whether bonds still join the silica to the hafnia.", "check_against_measurements": "At this dose the method failed its check. With La, Al and Y, mean shifts from the blank were 0.37 V off, where predicting no shift gives 0.29, though the three came out in the measured order. From the stack with no layer, which wasn't the check's zero, they were 0.20 V off. The measured values were interpolated or scaled from other doses, and the other elements and quantities are unchecked at this one. Measured with Al alone, in other stacks: +40 mV for each 10¹⁴/cm² (Suarez-Segovia et al., IEEE Electron Device Letters), and +0.12 V for 0.56 nm of its oxide (Zheng et al., IEEE Transactions on Electron Devices, 2022).", "limits": "There is no silicon channel, gate metal or fixed charge, and the layer was put at the interface by hand. The potentials have no explicit long-range electrostatics. PET-MAD's energies favour large dipoles more than r²SCAN's do, so it probably exaggerates differences between layers. The slab's free faces can set its gap. The melt's height is fixed by an assumed volume for each oxide, which the added thickness mostly repeats.", "note": "This is one small glass. Its step scatters from glass to glass by 0.6 to 1.2 V, depending on the layer, so only the mean of many is a prediction. A state's shares are as the DFT code divides it among the atoms, and another division would give other shares.", "zero_of_the_shifts": "The blank only adds HfO₂ to HfO₂, which should shift nothing, yet its vacuum step lies 0.41 ± 0.05 V from that of the stack with no layer, for an unknown cause. So the zero of these shifts is unsure by about that much, and those from the blank were mostly more negative than the measured ones.", "threshold_shift_of_all_cells_V": {"mean": 0.295, "standard_error": 0.088, "cells": 125, "mean_from_the_stack_with_no_layer": 0.718}, "r2SCAN": {"vacuum_step_hafnia_less_silica_eV": -2.347, "slab_gap_eV": 3.874, "highest_filled_state_shares": {"O": 0.95, "Si": 0.02, "Hf": 0.0, "Al": 0.03}, "lowest_empty_state_shares": {"O": 0.4, "Si": 0.0, "Hf": 0.6, "Al": 0.0}, "threshold_shift_V": 1.062, "largest_force_left_eV_per_angstrom": 0.073, "dopants": {"Al": {"effective_coordination_number": 3.96, "oxygen_bond_angstrom": 1.78, "share_of_its_oxygens_on_Si": 0.34, "share_of_its_oxygens_on_Hf": 0.5}}, "Si_O_Si_bridges": 42, "oxygens_on_one_Si": 12, "O_O_bonds": 0}, "structure_from_the_learned_potentials": {"cell_angstrom": [10.5, 10.5, 30.0], "elements": "O O Si Si Si Si O Si O O O Si O O O O O O O O Si Si Si Si O O O O O O O Si O O O O O O Si O Si O O O Si Si Si Si O O Si Si Si O O O Si O O O O O O Si Si Si O O O O O O Hf O O O Hf O Hf O O Hf Hf O Hf O O O O Hf O Hf Hf O O O O O O O O O O O O O O O O Hf O O Hf Hf O Hf O O O O Hf Hf Hf O Hf Hf Hf Hf O O O O O O Hf O O O O Hf Hf O O Hf Al O Al O O O Al Al O O Al O O O O O Al O O Al Al Al Al O O O O O Al Al", "tags": "010000111110011101010010010000100010011011011011111011111011000100110000112111222221222122211122112221212111111212222112121212211211222112112121111111111111111111111111111111", "positions_angstrom": [[1.488, 1.186, 7.194], [4.016, 1.632, 10.093], [5.208, 3.607, 6.538], [2.001, 6.512, 8.759], [0.108, 1.765, 7.889], [2.524, 10.424, 6.968], [0.214, 4.376, 12.286], [8.279, 1.003, 12.398], [2.539, 3.221, 11.259], [5.227, 2.995, 12.067], [7.284, 1.958, 13.259], [10.142, 4.735, 8.189], [2.964, 9.984, 8.487], [0.608, 7.091, 12.388], [4.556, 9.581, 10.594], [8.628, 10.328, 13.439], [0.076, 7.246, 5.395], [7.978, 6.938, 13.111], [6.92, 10.474, 6.407], [7.602, 0.536, 10.958], [5.449, 0.636, 6.741], [6.545, 5.991, 6.68], [1.763, 3.996, 12.45], [3.738, 6.014, 6.403], [5.057, 3.62, 8.155], [6.843, 3.831, 9.882], [7.717, 6.801, 5.924], [5.443, 2.107, 6.062], [2.614, 6.814, 5.571], [1.752, 9.341, 6.037], [2.239, 6.948, 10.266], [5.653, 4.68, 9.218], [9.348, 0.839, 7.38], [1.266, 7.563, 7.763], [7.954, 8.577, 11.091], [9.539, 5.99, 7.368], [3.376, 6.123, 7.988], [3.227, 7.97, 12.314], [8.115, 4.523, 10.558], [9.103, 8.836, 6.51], [4.702, 8.513, 11.865], [0.319, 1.813, 9.468], [10.342, 3.314, 7.408], [9.722, 1.609, 11.874], [6.586, 3.392, 12.894], [9.23, 7.217, 6.324], [4.109, 3.068, 10.88], [9.835, 2.936, 16.958], [4.433, 4.598, 10.274], [9.314, 4.299, 9.526], [0.178, 0.863, 10.767], [4.172, 0.146, 9.366], [2.126, 6.851, 11.898], [7.903, 4.066, 12.106], [8.017, 6.126, 10.671], [7.583, 6.311, 15.794], [7.334, 7.229, 11.623], [7.96, 9.428, 8.604], [1.61, 0.485, 11.36], [9.921, 10.028, 10.224], [6.523, 4.466, 6.112], [3.907, 4.44, 5.976], [3.986, 0.092, 6.221], [8.318, 9.793, 10.155], [1.427, 7.761, 6.146], [8.323, 10.082, 7.178], [6.204, 4.356, 14.109], [2.578, 5.415, 12.592], [5.176, 6.732, 6.213], [1.083, 5.178, 8.799], [6.45, 5.825, 8.331], [5.37, 0.556, 8.36], [7.353, 0.109, 20.017], [3.468, 5.999, 18.5], [7.496, 4.326, 22.783], [2.017, 6.876, 15.798], [10.174, 9.177, 17.879], [9.981, 8.21, 19.673], [7.496, 8.107, 24.162], [0.501, 6.86, 22.58], [3.996, 4.332, 22.792], [5.747, 5.443, 23.066], [3.994, 8.11, 24.168], [2.245, 8.093, 20.66], [5.746, 0.199, 23.074], [0.496, 4.331, 22.792], [9.246, 1.561, 24.554], [8.067, 5.94, 18.786], [2.245, 1.566, 24.562], [3.996, 2.862, 24.186], [5.746, 1.563, 24.552], [0.609, 6.875, 20.516], [7.502, 6.907, 20.465], [2.38, 1.133, 16.128], [2.246, 9.258, 24.599], [2.246, 4.011, 24.605], [3.644, 0.587, 13.748], [4.644, 3.292, 19.593], [9.242, 4.006, 24.604], [0.499, 9.585, 22.782], [3.988, 1.613, 22.599], [7.074, 8.96, 15.469], [2.244, 6.816, 24.545], [0.584, 5.372, 19.114], [7.494, 1.608, 22.597], [0.857, 0.3, 18.764], [10.003, 5.706, 14.713], [5.743, 6.031, 20.811], [9.485, 3.135, 20.112], [7.487, 0.384, 16.703], [8.244, 9.865, 18.271], [3.984, 6.861, 22.582], [2.576, 9.606, 19.349], [0.498, 8.108, 24.167], [5.748, 9.254, 24.594], [2.246, 0.204, 23.08], [7.496, 9.581, 22.776], [4.129, 9.218, 15.926], [2.061, 2.8, 20.295], [3.994, 9.585, 22.782], [3.412, 7.507, 16.938], [0.496, 2.861, 24.186], [3.935, 1.735, 20.552], [9.247, 6.811, 24.534], [2.364, 4.355, 19.042], [9.246, 5.442, 23.066], [2.246, 5.448, 23.071], [3.95, 6.894, 20.331], [4.171, 8.396, 18.946], [5.749, 4.008, 24.605], [9.336, 4.395, 17.475], [2.306, 0.356, 20.982], [5.744, 6.814, 24.532], [0.498, 1.613, 22.599], [7.496, 2.859, 24.182], [2.44, 5.546, 20.878], [9.209, 0.409, 20.869], [9.245, 9.252, 24.592], [6.917, 8.693, 20.196], [0.247, 1.698, 20.373], [9.248, 0.198, 23.075], [5.568, 0.525, 20.933], [7.494, 6.855, 22.578], [5.156, 2.665, 17.672], [6.07, 5.346, 15.53], [3.502, 0.86, 18.678], [8.664, 5.991, 17.107], [5.418, 1.174, 16.172], [1.753, 8.639, 17.765], [5.405, 8.926, 13.264], [8.179, 7.689, 14.722], [5.421, 8.469, 14.934], [8.496, 2.05, 16.893], [5.858, 4.248, 16.884], [10.038, 5.828, 12.999], [9.874, 7.292, 17.005], [0.874, 0.456, 14.054], [3.081, 3.182, 17.549], [0.563, 2.617, 18.058], [9.285, 5.776, 20.95], [2.077, 1.643, 17.783], [4.992, 6.822, 15.624], [9.576, 10.277, 16.203], [2.224, 0.908, 12.887], [0.338, 6.993, 15.474], [9.391, 4.706, 19.364], [3.94, 0.439, 15.424], [1.962, 2.748, 13.558], [6.558, 1.237, 18.475], [0.055, 2.92, 15.553], [5.719, 7.274, 11.403], [9.9, 8.27, 14.617], [9.966, 10.018, 14.478], [1.274, 1.93, 14.957]]}, "structure_after_r2SCAN": {"cell_angstrom": [10.5, 10.5, 30.0], "elements": "O O Si Si Si Si O Si O O O Si O O O O O O O O Si Si Si Si O O O O O O O Si O O O O O O Si O Si O O O Si Si Si Si O O Si Si Si O O O Si O O O O O O Si Si Si O O O O O O Hf O O O Hf O Hf O O Hf Hf O Hf O O O O Hf O Hf Hf O O O O O O O O O O O O O O O O Hf O O Hf Hf O Hf O O O O Hf Hf Hf O Hf Hf Hf Hf O O O O O O Hf O O O O Hf Hf O O Hf Al O Al O O O Al Al O O Al O O O O O Al O O Al Al Al Al O O O O O Al Al", "tags": "010000111110011101010010010000100010011011011011111011111011000100110000112111222221222122211122112221212111111212222112121212211211222112112121111111111111111111111111111111", "positions_angstrom": [[1.488, 1.186, 7.194], [4.005, 1.633, 10.124], [5.208, 3.607, 6.538], [2.001, 6.512, 8.759], [0.108, 1.765, 7.889], [2.524, 10.424, 6.968], [0.166, 4.523, 12.285], [8.222, 1.13, 12.33], [2.476, 3.291, 11.19], [5.158, 3.086, 12.079], [7.248, 2.09, 13.213], [10.142, 4.735, 8.189], [2.964, 9.984, 8.487], [0.623, 7.199, 12.417], [4.59, 9.564, 10.561], [8.574, 10.451, 13.368], [0.076, 7.246, 5.395], [8.119, 7.012, 13.034], [6.92, 10.474, 6.407], [7.561, 0.657, 10.891], [5.449, 0.636, 6.741], [6.545, 5.991, 6.68], [1.713, 4.1, 12.378], [3.738, 6.014, 6.403], [5.057, 3.62, 8.155], [6.852, 3.86, 9.894], [7.717, 6.801, 5.924], [5.443, 2.107, 6.062], [2.614, 6.814, 5.571], [1.752, 9.341, 6.037], [2.221, 6.99, 10.259], [5.653, 4.68, 9.218], [9.348, 0.839, 7.38], [1.266, 7.563, 7.763], [7.818, 8.691, 11.092], [9.539, 5.99, 7.368], [3.376, 6.123, 7.988], [3.251, 8.017, 12.31], [8.118, 4.595, 10.541], [9.103, 8.836, 6.51], [4.726, 8.528, 11.843], [0.308, 1.832, 9.464], [10.342, 3.314, 7.408], [9.681, 1.722, 11.836], [6.527, 3.522, 12.869], [9.23, 7.217, 6.324], [4.063, 3.105, 10.859], [9.796, 3.183, 16.87], [4.417, 4.626, 10.251], [9.319, 4.314, 9.534], [0.137, 0.911, 10.768], [4.172, 0.146, 9.366], [2.122, 6.928, 11.888], [7.846, 4.22, 12.106], [8.05, 6.21, 10.594], [7.543, 6.535, 15.687], [7.353, 7.272, 11.578], [7.96, 9.428, 8.604], [1.562, 0.526, 11.368], [9.866, 10.069, 10.276], [6.523, 4.466, 6.112], [3.907, 4.44, 5.976], [3.986, 0.092, 6.221], [8.264, 9.87, 10.141], [1.427, 7.761, 6.146], [8.323, 10.082, 7.178], [6.147, 4.511, 14.074], [2.57, 5.481, 12.551], [5.176, 6.732, 6.213], [1.083, 5.178, 8.799], [6.45, 5.825, 8.331], [5.37, 0.556, 8.36], [7.326, 0.396, 19.933], [3.453, 6.29, 18.425], [7.471, 4.677, 22.69], [2.005, 7.125, 15.721], [10.143, 9.433, 17.789], [9.943, 8.494, 19.596], [7.472, 8.458, 24.069], [0.477, 7.211, 22.487], [3.972, 4.683, 22.699], [5.722, 5.794, 22.973], [3.97, 8.461, 24.074], [2.216, 8.393, 20.558], [5.722, 0.55, 22.981], [0.472, 4.682, 22.699], [9.221, 1.912, 24.462], [8.06, 6.233, 18.674], [2.221, 1.917, 24.469], [3.971, 3.213, 24.093], [5.722, 1.914, 24.459], [0.585, 7.166, 20.415], [7.48, 7.198, 20.355], [2.362, 1.365, 16.06], [2.222, 9.609, 24.506], [2.222, 4.362, 24.512], [3.636, 0.716, 13.686], [4.566, 3.602, 19.502], [9.218, 4.357, 24.511], [0.474, 9.936, 22.689], [3.964, 1.964, 22.506], [7.065, 9.171, 15.412], [2.22, 7.167, 24.452], [0.565, 5.649, 19.026], [7.47, 1.959, 22.504], [0.83, 0.568, 18.681], [9.992, 5.883, 14.739], [5.721, 6.336, 20.73], [9.444, 3.439, 20.03], [7.45, 0.631, 16.624], [8.226, 10.162, 18.205], [3.96, 7.212, 22.488], [2.549, 9.896, 19.249], [0.474, 8.459, 24.074], [5.724, 9.605, 24.501], [2.222, 0.555, 22.987], [7.472, 9.932, 22.683], [4.139, 9.458, 15.882], [2.018, 3.092, 20.21], [3.97, 9.936, 22.689], [3.382, 7.756, 16.865], [0.472, 3.212, 24.094], [3.901, 2.03, 20.464], [9.223, 7.162, 24.441], [2.36, 4.638, 18.962], [9.222, 5.793, 22.973], [2.221, 5.799, 22.978], [3.933, 7.206, 20.234], [4.153, 8.701, 18.86], [5.725, 4.359, 24.512], [9.303, 4.641, 17.394], [2.295, 0.654, 20.893], [5.72, 7.165, 24.44], [0.473, 1.964, 22.506], [7.472, 3.21, 24.09], [2.422, 5.86, 20.793], [9.179, 0.722, 20.782], [9.22, 9.602, 24.499], [6.878, 8.978, 20.108], [0.208, 2.003, 20.256], [9.223, 0.549, 22.982], [5.542, 0.837, 20.847], [7.47, 7.206, 22.485], [5.107, 2.91, 17.593], [6.032, 5.556, 15.457], [3.484, 1.162, 18.586], [8.658, 6.231, 16.978], [5.376, 1.427, 16.097], [1.722, 8.907, 17.679], [5.44, 9.012, 13.215], [8.159, 7.903, 14.617], [5.41, 8.674, 14.901], [8.457, 2.299, 16.785], [5.831, 4.49, 16.832], [9.978, 5.983, 13.008], [9.858, 7.549, 16.933], [0.847, 0.615, 14.028], [3.023, 3.462, 17.452], [0.506, 2.858, 17.989], [9.262, 6.077, 20.858], [2.043, 1.921, 17.694], [4.964, 7.037, 15.584], [9.532, 10.508, 16.119], [2.204, 1.03, 12.849], [0.329, 7.216, 15.399], [9.367, 5.0, 19.265], [3.919, 0.662, 15.362], [1.938, 2.865, 13.487], [6.523, 1.515, 18.393], [0.047, 3.143, 15.483], [5.726, 7.242, 11.456], [9.875, 8.468, 14.547], [9.918, 10.206, 14.404], [1.226, 2.108, 14.891]]}, "run_times": ["melt and quench of 2 cells with the learned potential PET-MAD, 64 runs (174 atoms): 3,056 to 6,190 s each on 4 vCPUs (AMD EPYC).", "r²SCAN relaxation, 128 runs (174 atoms): 103 to 1,002 s each on 16 vCPUs (AMD EPYC, Intel Xeon).", "HSE06 single point, 4 runs (174 atoms): 357 to 930 s each on 16 vCPUs (AMD EPYC, Intel Xeon)."]}